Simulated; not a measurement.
{"formula": "RuAl6", "space_group": "Cmcm", "property": "core-level shift in X-ray photoemission", "of": {"line": "Ru 3d", "reference": "ruthenium, in space group 194"}, "method": {"name": "r²SCAN without spin–orbit coupling, with a core electron lifted to the Fermi level on one atom in a supercell of 56 atoms, and the valence electrons relaxed (ΔSCF). Our own script subtracts the reference crystal's result", "program": "VASP 6.6.1", "known_error": "In our tests on 43 lines of metals it missed the measured shifts by 0.3 eV on average, and Pd's and Pt's in intermetallics were about 0.6 too high."}, "notes": ["A positive shift is a higher binding energy than the reference's. The initial-state part is from the level's depth in the ground state, and the screening part is positive where the hole is screened less well than in the reference. Satellites, vibrations and surfaces are left out.", "The level's depth is from the crystal's own cell, and the screening part from two runs of the supercell with the same settings, with the hole and without. There the hole's atom is a species of its own, and the others may have softer PAW files.", "The reference was calculated at its measured structure."], "values": {"binding_energy_from_the_fermi_level_eV": 279.9, "binding_energy_shift_eV": -0.1, "initial_state_part_eV": -0.46, "screening_part_eV": 0.36, "counted_from": "the Fermi level", "reference_counted_from": "the Fermi level"}, "structure": {"cell": {"a": 7.463, "b": 6.514, "c": 8.934}, "sites": [["Ru", "4c", 0, 0.0353, 0.25], ["Al", "8e", 0.1805, 0, 0], ["Al", "8f", 0, 0.3577, 0.0988], ["Al", "8g", 0.1804, 0.7012, 0.25]], "relaxed_in": "r²SCAN", "starting_structure": "a calculated one from the Materials Project"}, "ground_state": {"method": "r²SCAN", "program": "our DFT code", "energy_above_hull_meV_per_atom": 0, "magnetic_order": "none"}, "run_times": {"this_property": ["VASP, r²SCAN ground state with its core levels, 2 runs: 35 s (2 atoms, 9,216 k-points) and 2.2 min (14 atoms, 400 k-points) on 16 vCPUs (AMD EPYC).", "VASP, r²SCAN ΔSCF core-level binding energy from a ground state and a core-hole run, 2 runs: 7.2 min (36 atoms, 4×4×4 k-mesh) and 7.6 min (56 atoms, 32 k-points) on 16 vCPUs.", "Together these used 4.7 vCPU-hours.", "Its runs, timed or not, include those on its reference."]}}